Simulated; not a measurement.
{"formula": "PtS2O6F2", "space_group": "P-3", "property": "lattice thermal conductivity", "of": {"temperature_K": 300}, "method": {"name": "the phonons' Boltzmann equation with three-phonon, four-phonon and isotope scattering but none by spins, and wave-like tunnelling between branches, on forces from r²SCAN+rVV10", "program": "The DFT code, phono3py 4.13 and FourPhonon 1.3, with our own scripts for the force constants", "known_error": "In our tests near 300 K, some in PBEsol, crystals that were too anharmonic for this method or had imaginary modes came out at 0.3 to 4 times the measured value."}, "notes": ["The crystal is taken as perfectly ordered, and any mixing of its elements on one kind of site, as in a solid solution, would usually lower the conductivity, and greatly if their masses differ widely.", "The forces are those of the ferromagnetic state that was calculated, at 0 K. Heat that the spins carry is left out, and so is their scattering of phonons. That scattering would lower the lattice's part, above all where the spins are disordered. In our test at 300 K, MnF₂, MnO and MnTe, and NiO and Fe₂O₃ with a U, came out at 0.7 to 1.4 times their measured conductivities, but Cr₂O₃ at 3.4 times.", "Wavevectors q are in the reciprocal axes of the conventional cell.", "The values leave out spin–orbit coupling.", "The remaining notes are on the crystal's structure and ground state.", "Without a U, the gap in r²SCAN+rVV10 of a compound with moments on an open d shell can be several times too narrow.", "With spin–orbit coupling a gap in r²SCAN+rVV10 is usually too narrow, so it needn't be nearer the real one than the gap without.", "The magnetic orders were compared without spin–orbit coupling, which is strong on Pt, and can change which is lowest.", "r²SCAN+rVV10 can choose the wrong magnetic order, or give one to a crystal that really has none."], "caution": "Some of these results are doubtful; see the notes after them.", "values": {"conductivity_W_per_m_K": null}, "structure": {"cell": {"a": 4.989, "c": 6.981}, "sites": [["Pt", "1a", 0, 0, 0], ["S", "2d", "1/3", "2/3", 0.24], ["O", "6g", 0.0506, 0.3833, 0.1914], ["F", "2d", "1/3", "2/3", 0.4634]], "relaxed_in": "r²SCAN+rVV10", "starting_structure": "a calculated one from the Alexandria database"}, "ground_state": {"method": "r²SCAN+rVV10", "program": "dft", "energy_above_hull_meV_per_atom": 79, "magnetic_order": "ferromagnetic", "kind_of_order_is_decided_in_this_method": false}, "notes_on_the_results": {"notes": ["The conductivity isn't settled, since the calculation gives its phonons a mean width of 8.8% of their frequencies, which is too wide for the method, whose limit is 8%. That width may be the method's error, since the crystal has stiff bonds, with phonons up to 1295 cm⁻¹, and where such bonds swing, as in a molecular ion, this method can overstate four-phonon scattering. Without four-phonon scattering, whose calculated rates are unsure once they are so high, the mean width would be 3.9%. The fitted force constants give no imaginary phonon.", "Much of the heat would pass by tunnelling between modes, which this method overestimates in a crystal of weakly bound layers, chains or molecules. The solution itself came to 1.12 W/(m K), as a mean over directions. That and the figures below may be far off, and count as no values. In our tests, crystals that were too anharmonic mostly came out at 0.4 to 0.9 times their measured conductivities, but CuI at 4 times. The force constants were fitted to the forces in 126 randomly displaced supercells, with Born charges found by perturbation theory with PBEsol+U, on the crystal as relaxed in that, with a U of 2.5 eV on Pt.", "By direction, the solution came to 1.37 W/(m K) in the plane of a and b, and 0.63 along c. The lowest isn't settled, since much of it is tunnelling between modes, which this method overestimates across weakly bound layers or chains.", "The heat capacity is 2.03 MJ/(m³ K). In displacements as large as classical thermal motion's, the cubic forces are 13% of the harmonic ones. The strongest bonds set that figure, which says little of a loosely held atom. Over all the modes, most of which carry little heat, the phonons' widths are on average 8.8% of their frequencies, and would be 3.9% without four-phonon scattering. Four-phonon collisions make 33% of the scattering of those that carry the heat.", "Half of the heat is carried by phonons below 28 cm⁻¹, and nine tenths below 98, in a spectrum that reaches 1295 and whose widest gap runs from 840 to 1044. Half is carried by free paths of over 15 nm, in modes that hold 0.70% of the heat capacity. Half is carried by phonons that are faster than 1.9 km/s, and half by those that live longer than 6.6 ps. These medians follow whichever modes still carry the heat, so more scattering can raise them.", "By frequency, in steps of 20 cm⁻¹ from zero, the shares of the heat are 24, 39, 20, 6, 1, 1, 1, 2 and 1%, with 5% above 180. By branch, counted from the lowest at each wavevector, the first 6 carry 29, 29, 30, 1, 1 and 0%, and the other 27 together 10%.", "These are the 8 modes with the largest shares of the heat on this mesh of 847 wavevectors, each with its number of equivalent wavevectors, its frequency, speed and lifetime, and their joint share: branch 3 at q = (1/11, 0, 0), ×6, 24 cm⁻¹, 3.4 km/s, 20 ps, 9.2%; branch 1 at q = (1/11, 0, 0), ×6, 13 cm⁻¹, 2.3 km/s, 31 ps, 6.8%; branch 2 at q = (1/11, 0, 0), ×6, 14 cm⁻¹, 2.4 km/s, 25 ps, 5.8%; branch 1 at q = (1/11, 0, 1/7), ×6, 16 cm⁻¹, 2.0 km/s, 26 ps, 3.9%; branch 3 at q = (1/11, 1/11, 0), ×6, 39 cm⁻¹, 2.9 km/s, 7.2 ps, 1.9%; branch 2 at q = (0, 1/11, 1/7), ×6, 16 cm⁻¹, 1.6 km/s, 20 ps, 1.7%; branch 3 at q = (1/11, 0, 1/7), ×6, 27 cm⁻¹, 2.5 km/s, 7.9 ps, 1.7%; branch 3 at q = (0, 1/11, 1/7), ×6, 32 cm⁻¹, 2.9 km/s, 5.6 ps, 1.6%. The modes nearest Γ also stand for the longer waves that the mesh misses, so their shares, and those of the lowest frequencies, depend on the mesh. The four-phonon rates are sampled at random, so the lifetime and share of a mode that is scattered mostly that way can be far off.", "It would be 54% higher without four-phonon scattering, the same with one isotope of each element, and 1% lower by relaxation times, which treat every collision as resisting the flow. Tunnelling between modes gives 23% of it, or 0.26 W/(m K), which is left out of the shares of the heat above. Our own correction for the longest sound waves, which phono3py's mesh samples poorly, gives 12% of the conductivity. In grains of 100 nm, whose walls scatter every phonon, it is 0.95 W/(m K), or 85% as much. That includes 0.26 W/(m K) of tunnelling, which was calculated again with the walls' scattering added to the modes' widths. Of the heat in those grains, tunnelling aside, half is carried below 36 cm⁻¹ and nine tenths below 126, and the lowest three branches carry 86%. Tunnelling isn't calculated again for the mean values without four-phonon scattering and with one isotope of each element, but is held at 0.26 W/(m K).", "By the fitted force constants, the lowest optical mode at Γ is 88 cm⁻¹, with 51% of its kinetic energy on O, 37% on F and 10% on Pt; and the lowest mode of the waves that double the cell, at A, is 28 cm⁻¹, moving the atoms mostly perpendicular to c, with 52% of its kinetic energy on Pt, 28% on O and 16% on S. Under 40 cm⁻¹ the fit can be off by tens of cm⁻¹, and can hide a weak instability. A mode can be low because its atoms are heavy, so these shares needn't show which atom is held most loosely.", "At 300 K its phonons are strongly damped. Heat then also shifts their frequencies, which is left out, and can change the value by a third or more. The widths and the four-phonon share may be too high, and the conductivity too low, since the crystal has stiff bonds, with phonons up to 1295 cm⁻¹, and where such bonds swing, as in a molecular ion, this method can overstate four-phonon scattering.", "A separate calculation of its harmonic spectrum, by frozen waves, found no imaginary mode at its own wavevectors.", "The remaining notes are on the crystal's structure and ground state.", "The magnetic order is undecided, since the lowest states are too close to rank with confidence."]}, "run_times": {"this_property": ["Drawing of randomly displaced supercells: 2 s on 4 vCPUs (AMD EPYC).", "r²SCAN+rVV10 single point, 132 runs (spin-polarised): from 7 s (33 atoms, 2×2×2 k-mesh) to 53 s (55 atoms, 16 k-points) on 16 vCPUs, summing to 43 min.", "PBEsol+U single point (11 atoms, 72 k-points, spin-polarised): 9 s on 4 vCPUs (Intel Xeon).", "PBEsol+U relaxation, 2 runs (11 atoms, spin-polarised): 6 s (75 k-points, 2 steps) and 26 s (72 k-points, 13 steps) on 4 vCPUs.", "PBEsol+U relaxation (11 atoms, 288 k-points, spin-polarised, 2 steps): 12 s on 16 vCPUs (Intel Xeon).", "PBEsol+U single point with band energies, 3 runs (11 atoms, 288 k-points, spin-polarised): from 10 s (bands at 74 k-points) to 13 s (bands at 52 k-points) on 16 vCPUs (Intel Xeon), summing to 34 s.", "PBEsol+U DFPT permittivity and Born charges with their ground state (11 atoms, 75 k-points, further k-points of its own for the field's response, spin-polarised): 20 s on 16 vCPUs (Intel Xeon).", "phono3py and FourPhonon, phonon Boltzmann transport with three-phonon scattering and randomly sampled four-phonon processes, after a fit of force constants to given forces (11 atoms, 847 three-phonon q-points): 3.8 min on 16 vCPUs (Intel Xeon).", "Together these used 13 vCPU-hours."]}}